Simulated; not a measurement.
{"material": "amorphous SiO₂/largely crystalline HfO₂ with an oxide layer of 75% Cs and 25% Ga", "family": "dipole layers between amorphous silica and largely crystalline hafnia", "design": {"dopant": "Ga", "codopant": "Cs", "share": 75}, "added_cations_1e14_per_cm2": {"Cs": 5.44, "Ga": 1.81}, "method": "Learned potentials made this structure. NEP89 quenched the two films, and PET-MAD relaxed them, and then, with every mass set to 25 u, melted the middle of the stack at 5000 K, held it at 3200 K for 4.5 ps, cooled it to 1400 K in 9 ps and then to 100 K, and relaxed it. r²SCAN at 500 eV (PAW, Γ point, dipole correction) then relaxed it for up to 12 steps, towards 0.12 eV/Å. Atoms tagged 0 stayed where the potentials put them, and those tagged 2 moved as one body. The undoped stacks' and crystalline oxides' values were calculated beforehand in the DFT code, with the same PAW files. A threshold shift is the vacuum step of a blank, which is the same stack with a layer of HfO₂, less this stack's.", "check_against_measurements": "This method missed its check: for six elements, differences between mean shifts were 0.32 V off, where 0.25 was allowed and predicting no change gives 0.44. That supports a large change's direction, and not its size. The other quantities are unchecked. No measured shift was compared for Cs. No measured shift was compared for Ga.", "limits": "There is no silicon channel, gate metal or fixed charge, and the layer was put at the interface by hand. The potentials have no explicit long-range electrostatics. PET-MAD's energies favour large dipoles more than r²SCAN's do, so it probably exaggerates differences between layers. The slab's free faces can set its gap. The melt's height is fixed by an assumed volume for each oxide, which the added thickness mostly repeats.", "note": "This is one small glass. Its step scatters from glass to glass by 0.6 to 1.2 V, depending on the layer, so only the mean of many is a prediction. A state's shares are as the DFT code divides it among the atoms, and another division would give other shares.", "zero_of_the_shifts": "The blank only adds HfO₂ to HfO₂, which should shift nothing, yet its vacuum step lies 0.26 ± 0.05 V from that of the stack with no layer, for an unknown cause. So the zero of these shifts is unsure by about that much, and those from the blank were mostly more negative than the measured ones.", "threshold_shift_of_all_cells_V": {"mean": -1.679, "standard_error": 0.126, "cells": 123, "mean_from_the_stack_with_no_layer": -1.419}, "r2SCAN": {"vacuum_step_hafnia_less_silica_eV": 3.626, "slab_gap_eV": 0.805, "highest_filled_state_shares": {"Si": 0.0, "O": 0.95, "Hf": 0.04, "Cs": 0.01, "Ga": 0.0}, "lowest_empty_state_shares": {"Si": 0.23, "O": 0.72, "Hf": 0.0, "Cs": 0.05, "Ga": 0.0}, "threshold_shift_V": -5.559, "largest_force_left_eV_per_angstrom": 0.122, "dopants": {"Cs": {"effective_coordination_number": 4.79, "oxygen_bond_angstrom": 3.016, "share_of_its_oxygens_on_Si": 0.54, "share_of_its_oxygens_on_Hf": 0.42}, "Ga": {"effective_coordination_number": 3.93, "oxygen_bond_angstrom": 1.865, "share_of_its_oxygens_on_Si": 0.0, "share_of_its_oxygens_on_Hf": 0.86}}, "Si_O_Si_bridges": 47, "oxygens_on_one_Si": 2, "O_O_bonds": 0}, "structure_from_the_learned_potentials": {"cell_angstrom": [10.5, 10.5, 30.0], "elements": "Si O O O O Si Si O O O Si O Si O O Si Si O Si Si O O O O O O O Si O O Si O O O O O O O Si O Si Si O O Si O Si O O O O Si O O O O Si O O O Si O O Si O O Si O O Si Si Si O Hf Hf O O O O O O O O Hf O Hf O O O O O Hf O Hf O Hf O O O O O Hf Hf O O Hf Hf O O O O O Hf Hf O O O O Hf Hf O O O O Hf Hf O O O O Hf Hf O O Hf Hf O Hf Hf O O O Hf O O O O Cs Cs Cs Ga Cs O Cs Cs Ga O O", "tags": "00000101101101110010101010110010110000110110010101101101111000011010010022122212111111222121212112212111221211122211112212211211122222211221221111111111111111", "positions_angstrom": [[2.89, 8.423, 5.777], [7.888, 6.806, 6.125], [8.286, 2.009, 7.103], [9.665, 8.575, 5.629], [4.387, 8.602, 5.201], [9.265, 2.045, 12.503], [6.776, 9.222, 8.658], [4.158, 3.36, 9.716], [0.202, 5.067, 12.537], [8.072, 8.752, 7.794], [10.362, 8.653, 11.238], [0.53, 5.253, 9.968], [1.938, 3.24, 6.844], [7.33, 10.493, 9.504], [8.464, 6.145, 13.41], [9.646, 6.052, 9.734], [1.843, 8.073, 8.318], [3.144, 2.26, 6.364], [8.046, 7.768, 13.259], [1.388, 6.0, 6.318], [6.149, 2.028, 10.554], [4.971, 0.527, 5.611], [1.288, 8.359, 12.041], [1.742, 9.541, 5.419], [8.624, 5.565, 10.882], [8.966, 5.626, 8.313], [10.068, 7.618, 9.975], [9.044, 5.055, 12.384], [0.643, 9.047, 7.776], [0.4, 2.81, 6.539], [0.397, 1.104, 10.106], [2.182, 4.626, 6.081], [2.501, 6.129, 11.578], [8.522, 3.55, 12.61], [7.006, 9.18, 5.366], [5.868, 2.868, 6.056], [1.496, 6.551, 7.85], [10.315, 5.756, 6.021], [2.606, 7.722, 11.341], [6.072, 8.237, 9.777], [8.16, 8.385, 6.2], [6.914, 0.651, 10.942], [8.038, 1.025, 11.995], [10.125, 0.452, 6.149], [8.85, 5.644, 6.69], [2.031, 1.408, 9.986], [0.329, 9.528, 6.239], [2.432, 8.128, 9.781], [4.987, 1.571, 8.115], [10.206, 2.136, 11.128], [9.166, 8.495, 12.266], [9.874, 1.693, 7.121], [0.08, 10.101, 10.578], [5.845, 10.125, 11.62], [2.157, 7.042, 5.341], [6.655, 7.667, 12.298], [5.68, 8.522, 11.378], [2.109, 3.652, 11.189], [7.827, 8.473, 14.607], [5.635, 9.435, 7.531], [4.702, 1.822, 6.522], [6.578, 3.609, 8.417], [3.113, 8.473, 7.394], [1.317, 5.03, 11.365], [9.912, 1.637, 13.846], [1.97, 3.516, 8.428], [2.574, 2.939, 9.827], [10.328, 1.296, 8.605], [8.047, 4.34, 6.225], [5.511, 2.631, 9.225], [7.188, 3.207, 6.947], [5.518, 9.542, 5.918], [3.46, 2.072, 22.971], [10.459, 0.601, 24.364], [1.903, 7.409, 19.3], [6.955, 2.071, 22.976], [5.204, 4.559, 24.741], [5.21, 7.0, 24.792], [6.054, 0.512, 18.781], [5.211, 9.808, 24.737], [8.706, 3.409, 21.23], [5.324, 8.762, 17.201], [0.273, 0.328, 18.728], [3.411, 10.15, 20.701], [3.407, 1.007, 19.067], [10.439, 4.331, 20.6], [10.456, 4.599, 22.784], [10.454, 7.323, 22.979], [10.465, 9.85, 22.78], [6.81, 3.35, 19.082], [1.712, 9.805, 24.735], [5.269, 7.593, 18.925], [3.457, 4.6, 22.785], [3.253, 4.789, 20.695], [10.457, 2.074, 22.978], [7.134, 4.549, 20.564], [8.649, 0.387, 20.502], [3.458, 7.32, 22.981], [8.705, 4.559, 24.74], [1.599, 0.658, 20.858], [6.962, 7.318, 22.973], [1.454, 1.852, 19.052], [8.549, 7.451, 19.621], [5.175, 8.808, 20.999], [1.712, 1.747, 24.787], [3.46, 0.601, 24.362], [4.461, 10.452, 17.514], [8.704, 7.003, 24.799], [7.13, 8.715, 19.078], [2.172, 6.321, 17.645], [9.002, 5.517, 19.819], [3.464, 9.845, 22.78], [6.958, 5.853, 24.368], [8.706, 3.189, 23.266], [4.963, 2.087, 17.26], [3.632, 0.529, 15.764], [1.773, 3.348, 21.108], [3.501, 3.816, 18.924], [6.956, 0.603, 24.367], [8.707, 8.439, 23.264], [3.398, 8.969, 18.91], [1.705, 4.555, 24.74], [8.712, 9.812, 24.732], [5.14, 3.78, 21.053], [10.44, 9.95, 20.515], [1.707, 8.436, 23.264], [3.754, 6.576, 20.005], [1.799, 8.639, 21.082], [0.073, 3.287, 18.975], [5.205, 1.752, 24.794], [5.207, 3.191, 23.266], [5.21, 8.437, 23.265], [1.701, 6.998, 24.793], [6.958, 9.849, 22.783], [10.453, 5.851, 24.369], [5.114, 2.344, 19.339], [1.378, 5.804, 20.421], [1.708, 3.189, 23.264], [3.455, 5.851, 24.371], [10.428, 8.156, 19.12], [8.706, 1.752, 24.793], [6.959, 4.596, 22.785], [6.771, 10.206, 20.55], [5.136, 0.978, 20.999], [3.425, 4.108, 15.867], [4.117, 8.163, 11.726], [8.815, 8.439, 21.223], [5.058, 7.116, 14.998], [0.336, 4.498, 16.052], [8.464, 1.573, 17.552], [3.576, 5.099, 17.431], [4.838, 6.037, 8.071], [1.681, 2.085, 17.085], [5.899, 2.108, 14.3], [0.626, 10.064, 15.548], [3.321, 2.333, 16.372], [5.087, 6.074, 17.663], [6.674, 6.405, 19.975]]}, "structure_after_r2SCAN": {"cell_angstrom": [10.5, 10.5, 30.0], "elements": "Si O O O O Si Si O O O Si O Si O O Si Si O Si Si O O O O O O O Si O O Si O O O O O O O Si O Si Si O O Si O Si O O O O Si O O O O Si O O O Si O O Si O O Si O O Si Si Si O Hf Hf O O O O O O O O Hf O Hf O O O O O Hf O Hf O Hf O O O O O Hf Hf O O Hf Hf O O O O O Hf Hf O O O O Hf Hf O O O O Hf Hf O O O O Hf Hf O O Hf Hf O Hf Hf O O O Hf O O O O Cs Cs Cs Ga Cs O Cs Cs Ga O O", "tags": "00000101101101110010101010110010110000110110010101101101111000011010010022122212111111222121212112212111221211122211112212211211122222211221221111111111111111", "positions_angstrom": [[2.89, 8.423, 5.777], [7.888, 6.806, 6.125], [8.286, 2.009, 7.103], [9.665, 8.575, 5.629], [4.387, 8.602, 5.201], [9.285, 1.996, 12.533], [6.776, 9.222, 8.658], [4.146, 3.34, 9.708], [0.199, 5.112, 12.513], [8.072, 8.752, 7.794], [10.326, 8.63, 11.25], [0.526, 5.219, 9.947], [1.938, 3.24, 6.844], [7.31, 10.498, 9.493], [8.434, 6.124, 13.41], [9.635, 6.016, 9.758], [1.843, 8.073, 8.318], [3.144, 2.26, 6.364], [7.978, 7.719, 13.238], [1.388, 6.0, 6.318], [6.141, 2.011, 10.545], [4.971, 0.527, 5.611], [1.26, 8.331, 12.02], [1.742, 9.541, 5.419], [8.615, 5.501, 10.887], [8.966, 5.626, 8.313], [10.053, 7.584, 9.978], [9.043, 5.027, 12.415], [0.643, 9.047, 7.776], [0.4, 2.81, 6.539], [0.386, 1.078, 10.119], [2.182, 4.626, 6.081], [2.506, 6.12, 11.501], [8.586, 3.511, 12.633], [7.006, 9.18, 5.366], [5.868, 2.868, 6.056], [1.496, 6.551, 7.85], [10.315, 5.756, 6.021], [2.586, 7.72, 11.339], [6.072, 8.235, 9.762], [8.16, 8.385, 6.2], [6.911, 0.646, 10.955], [8.065, 1.0, 11.956], [10.125, 0.452, 6.149], [8.85, 5.644, 6.69], [2.02, 1.386, 9.963], [0.329, 9.528, 6.239], [2.426, 8.132, 9.771], [4.987, 1.571, 8.115], [10.214, 2.117, 11.127], [9.104, 8.45, 12.236], [9.874, 1.693, 7.121], [0.058, 10.064, 10.548], [5.87, 10.089, 11.618], [2.157, 7.042, 5.341], [6.622, 7.57, 12.234], [5.67, 8.498, 11.377], [2.106, 3.643, 11.186], [7.66, 8.488, 14.53], [5.635, 9.435, 7.531], [4.702, 1.822, 6.522], [6.578, 3.609, 8.417], [3.113, 8.473, 7.394], [1.31, 5.021, 11.359], [9.94, 1.47, 13.817], [1.97, 3.516, 8.428], [2.559, 2.917, 9.836], [10.328, 1.296, 8.605], [8.047, 4.34, 6.225], [5.511, 2.624, 9.235], [7.188, 3.207, 6.947], [5.518, 9.542, 5.918], [3.214, 2.05, 23.216], [10.214, 0.58, 24.609], [1.67, 7.397, 19.583], [6.71, 2.05, 23.22], [4.959, 4.537, 24.986], [4.965, 6.979, 25.037], [5.818, 0.484, 19.035], [4.966, 9.787, 24.982], [8.464, 3.41, 21.459], [5.091, 8.764, 17.357], [0.085, 0.375, 18.995], [3.185, 10.143, 20.974], [3.189, 1.003, 19.352], [10.188, 4.342, 20.864], [10.211, 4.578, 23.029], [10.208, 7.301, 23.224], [10.219, 9.829, 23.025], [6.566, 3.369, 19.334], [1.466, 9.784, 24.98], [5.044, 7.59, 19.173], [3.211, 4.579, 23.03], [3.016, 4.781, 20.964], [10.212, 2.053, 23.223], [6.888, 4.557, 20.832], [8.417, 0.382, 20.732], [3.212, 7.299, 23.226], [8.46, 4.538, 24.984], [1.374, 0.66, 21.132], [6.716, 7.297, 23.218], [1.277, 1.905, 19.365], [8.321, 7.45, 19.85], [4.936, 8.781, 21.213], [1.466, 1.726, 25.032], [3.215, 0.58, 24.607], [4.212, 10.432, 17.803], [8.458, 6.982, 25.044], [6.898, 8.7, 19.291], [1.921, 6.32, 17.895], [8.764, 5.519, 20.057], [3.218, 9.824, 23.025], [6.712, 5.831, 24.613], [8.46, 3.168, 23.511], [4.76, 2.059, 17.513], [3.424, 0.505, 16.01], [1.532, 3.328, 21.319], [3.256, 3.8, 19.184], [6.711, 0.582, 24.612], [8.462, 8.417, 23.508], [3.18, 8.958, 19.138], [1.46, 4.534, 24.985], [8.466, 9.79, 24.977], [4.896, 3.761, 21.295], [10.216, 9.954, 20.77], [1.461, 8.415, 23.508], [3.525, 6.556, 20.233], [1.562, 8.634, 21.312], [-0.133, 3.32, 19.212], [4.96, 1.731, 25.039], [4.961, 3.17, 23.511], [4.965, 8.416, 23.51], [1.456, 6.976, 25.038], [6.712, 9.827, 23.028], [10.207, 5.83, 24.614], [4.893, 2.332, 19.608], [1.147, 5.804, 20.689], [1.463, 3.168, 23.509], [3.209, 5.829, 24.616], [10.203, 8.171, 19.353], [8.46, 1.73, 25.038], [6.713, 4.575, 23.03], [6.548, 10.165, 20.82], [4.925, 0.954, 21.262], [3.178, 4.138, 16.133], [4.098, 8.17, 11.678], [8.556, 8.434, 21.45], [4.999, 6.853, 15.315], [0.089, 4.492, 16.526], [8.271, 1.651, 17.999], [3.32, 5.084, 17.728], [4.739, 6.028, 8.421], [1.542, 2.109, 17.37], [6.272, 0.484, 14.99], [0.53, 10.137, 16.128], [3.173, 2.345, 16.587], [4.842, 6.069, 17.894], [6.437, 6.404, 20.199]]}, "run_times": ["melt and quench of 2 cells with the learned potential PET-MAD, 64 runs (158 atoms): 3,193 to 6,081 s each on 4 vCPUs (AMD EPYC).", "r²SCAN relaxation, 125 runs (158 atoms): 126 to 1,366 s each on 16 vCPUs (AMD EPYC, Intel Xeon).", "HSE06 single point, 4 runs (158 atoms): 643 to 978 s each on 16 vCPUs (AMD EPYC, Intel Xeon)."]}